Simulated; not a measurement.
{"formula": "Y6AuSe3S2", "space_group": "C2/m", "property": "Mössbauer parameters", "of": {"nucleus": "197Au"}, "method": {"name": "r²SCAN", "program": "dft", "known_error": "Those of linear gold(I) were 11 to 38% too small, and those of square-planar gold(III) up to 1.9 mm/s off, most of all where the measured one is near zero."}, "notes": ["Spin–orbit coupling is left out, which can move the gradients at and beside Au. In our tests it moved some heavy elements' by next to nothing, and Bi's in Bi₂Se₃ by over half.", "The line was fitted to shifts from −1.47 to +2.45 mm/s, so one outside that range may be further off."], "structure": {"cell": {"a": 7.005, "b": 12.115, "c": 7.043, "beta": 109.28}, "sites": [["Y", "4i", 0.2566, 0, 0.7625], ["Y", "8j", 0.2464, 0.1679, 0.2372], ["Au", "2a", 0, 0, 0], ["Se", "2d", 0, 0.5, 0.5], ["Se", "4h", 0, 0.1684, 0.5], ["S", "4g", 0, 0.3341, 0]], "relaxed_in": "r²SCAN", "starting_structure": "a calculated one from the Alexandria database"}, "values": {"sites": {"Au": {"isomer_shift_mm_per_s": null, "quadrupole_splitting_mm_per_s": -0.21, "Vzz_1e21_V_per_m2": -1.95, "asymmetry": 0.14, "Vzz_axis": "along a"}}}, "ground_state": {"method": "r²SCAN", "program": "dft", "energy_above_hull_meV_per_atom": 0, "magnetic_order": "none"}, "notes_on_the_results": {"notes": ["The parameters are for atoms at rest. Velocities are for the γ ray of 77.3 keV. The splitting has the sign of eQVzz, for the ground level's tabulated quadrupole moment Q of +547 mb (Stone, IAEA, INDC(NDS)-0833, 2021).", "At Au the isomer shift comes out as +8.33 mm/s.", "At Au, a coarser mesh of k-points changes the quadrupole splitting by 0.02 mm/s.", "By Löwdin's projections in the DFT code, Au's d orbitals hold 9.49 electrons, and dxy + dx²−y² − (dxz + dyz)/2 − dz² is +0.01, with z along the axis of Vzz. These counts move charge from anions to cations, so they compare only between sites with like neighbours, and to about 0.03 electron. A positive imbalance makes Vzz more positive, but uneven p orbitals, which aren't counted, often outweigh it.", "The isomer shift is against a source in Pt, from the density at the nucleus by a straight line that is fitted to the measured shifts of 12 sites. It misses those by nearly a fifth of their range, so the shift isn't given as a value."]}, "run_times": {"this_property": ["r²SCAN single point with electric field gradients (12 atoms, 9×9×9 k-mesh): 4.5 min on 4 vCPUs (Intel Xeon).", "r²SCAN single point with electric field gradients on a coarser k-mesh as a check (12 atoms, 288 k-points): 76 s on 4 vCPUs (Intel Xeon).", "r²SCAN single point (12 atoms, 288 k-points): 19 s on 16 vCPUs (AMD EPYC).", "Together these used 28 vCPU-minutes."]}}